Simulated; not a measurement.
{"formula": "Mg3SnN", "space_group": "Pm-3m", "property": "Bader charges", "method": {"name": "r²SCAN, with Bader's analysis of the density", "program": "our DFT code", "known_error": "In our tests on over 100 crystals, our DFT code's and VASP's mean charges of an element differed by 0.01 e in the median, and by about 0.3 e at most, in perchlorates, where our DFT code's match a calculation with all the electrons."}, "notes": ["A Bader charge is not an oxidation state: in a salt it's usually smaller, and in an alloy it also counts how the atoms share the space.", "Our own script averages the atoms' charges, and gives any maximum of the density on a bond between two like atoms of a non-metal or metalloid to those atoms.", "Electrons between the atoms, as in an electride, count as an atom's unless the density has a maximum there.", "The values leave out spin–orbit coupling."], "values": {"mean_charges_e": {"Mg": 1.64, "Sn": -2.41, "N": -2.51}, "mean_basin_volumes_Å3": {"Mg": 5.8, "Sn": 44.6, "N": 20.7}}, "structure": {"cell": {"a": 4.359}, "sites": [["Mg", "3c", 0, 0.5, 0.5], ["Sn", "1a", 0, 0, 0], ["N", "1b", 0.5, 0.5, 0.5]], "relaxed_in": "r²SCAN", "starting_structure": "a calculated one from the Alexandria database"}, "ground_state": {"method": "r²SCAN", "program": "our DFT code", "energy_above_hull_meV_per_atom": 91, "magnetic_order": "none"}, "run_times": {"this_property": ["Our DFT code, r²SCAN single point with Bader charges (5 atoms, 1,024 k-points): 6 s on 4 vCPUs (AMD EPYC)."]}}